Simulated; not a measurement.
{"formula": "Au2O3", "space_group": "Fdd2", "property": "band gap", "method": {"name": "HSE06, without phonons or spin–orbit coupling, but for the values that name the coupling", "program": "dft", "known_error": "In our one test on a compound with trivalent Cu, Ag or Au, the mixed-valent AgO, HSE06's gap was a few tenths of an eV narrower than the measured one, though it often overstates other metals' gaps between d levels."}, "notes": ["If this gap lies between the filled and the empty d levels of Au, excitations within that shell can absorb light far below it.", "HSE06's band edges were sought on its k-mesh, at points where the ground state's bands lie at or near their edges, and where its own levels pointed to a narrower gap. So a place that symmetry doesn't fix is usually taken from those bands, and is only rough.", "The change that spin–orbit coupling makes to the gap is from HSE06 made self-consistent with it.", "Coordinates of k are in the reciprocal axes of the conventional cell."], "values": {"band_gap_eV": 2.52, "gap_type": "indirect", "valence_top_at": "near k = (0, 0, 0.38)", "conduction_bottom_at": "near k = (1, 0.67, 0.28)", "least_direct_gap_eV": 2.81, "least_direct_gap_at": "near k = (1, 0.7, 0.3)", "band_gap_with_spin_orbit_eV": 2.51, "least_direct_gap_with_spin_orbit_eV": 2.74}, "structure": {"cell": {"a": 10.534, "b": 12.867, "c": 3.911}, "sites": [["Au", "16b", 0.1167, 0.2045, 0], ["O", "8a", 0, 0, 0.0648], ["O", "16b", 0.0187, 0.3321, 0.1348]], "relaxed_in": "r²SCAN", "starting_structure": "a measured one from the Crystallography Open Database"}, "ground_state": {"method": "r²SCAN", "program": "dft", "energy_above_hull_meV_per_atom": 0, "band_gap_eV": 1.3, "band_gap_with_spin_orbit_eV": 1.28, "magnetic_order": "none"}, "notes_on_the_results": {"notes": ["In hindsight, the test on AgO probably shows no error of HSE06's."]}, "run_times": {"this_property": ["HSE06 single point with band energies, 2 runs (10 atoms, bands at 3 k-points): 18 s (45 k-points) and 1.8 min (162 k-points) on 16 vCPUs (AMD EPYC).", "HSE06+SOC single point with band energies (10 atoms, 45 k-points, bands at 3 k-points): 77 s on 16 vCPUs (AMD EPYC).", "Together these used 54 vCPU-minutes."]}}